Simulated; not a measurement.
{"fragment": "CNH", "formula": "CHN", "face": "NiSi(111)", "about": "Part of a network of reactions for the thermal atomic layer deposition of NiSi on itself. The slab was cut from the crystal at rev-vdW-DF2's lattice (a = 5.156, b = 3.364, c = 5.600 Å), and is 8.2 Å thick, with its lowest 57% of atoms held and Ni and Si outermost. In rev-vdW-DF2 it had the lowest surface energy, by only 1 to 3%, of 39 endings of 9 low-index faces that aren't polar, each in its smallest cell, at chemical potentials midway between those of the film's equilibria with its two neighbouring solids. In rev-vdW-DF2's tests of this slab with Cl, CO and an adatom, a finer k-mesh than the energies' moved an energy of adsorption by up to 0.01 eV (0.8%), a wider cell (where the site was the same) by 0.009 eV (0.7%), and more held layers by 0.03 eV (2.3%), where the percentages are of those energies' mean size.", "method": "Plane-wave PAW DFT. rev-vdW-DF2 made the structures and vibrations, from starts that learned potentials proposed, and r²SCAN+rVV10, optB88-vdW and RPBE are single points on those structures. optB88-vdW is close kin to rev-vdW-DF2, so their agreement shows little, and RPBE has no dispersion, so it binds large fragments too weakly. A star marks what is adsorbed. Each fragment is alone in its cell on a clean face, where a film that grows is crowded and rough. Energies are electronic, with no zero-point energy unless they say so. The slab is Ni42Si48, with its lowest 51 atoms held, in a cell of 1.16 nm² by 22.5 Å, with a dipole correction. Its k-mesh is 2×2 shifted for structures and 3×3 shifted for energies, which are extrapolated from a Gaussian smearing of 0.2 eV. Each energy had a search for lower electronic states. rev-vdW-DF2's also tested for a magnet, and the other methods have spin only where it found one. Free molecules and solids were relaxed in rev-vdW-DF2 too, in cells and meshes of their own, and each method has one cutoff for them and the slab. Atoms count as bonded within 1.22 times the sum of their covalent radii plus 0.1 Å, and hollows of different stacking aren't told apart. Wavenumbers are with the slab held still, so by the reduced mass the stretch of a bond to one of its atoms is too low, by up to about half where that atom is much the lighter.", "search": "The learned potential PET-MAD relaxed 40 starts, which were made by docking it at random sites. It then tried 16 changes to the lowest. Another learned potential relaxed 96 more starts. DFT relaxed 3 of the proposed structures.", "known_errors": ["Against 9 binding energies of H, O and small molecules on Ru, Rh and Ir, derived from measurements, the mean absolute error was 0.33 eV (29% of the mean size) in rev-vdW-DF2, 0.49 (43%) in r²SCAN+rVV10, 0.33 (29%) in optB88-vdW and 0.29 (25%) in RPBE. In rev-vdW-DF2, all of them were too strong. RPBE's error is mostly that of NH₃ and two alkanes, which it binds too weakly or not at all. In rev-vdW-DF2, 7 differences between them of over 0.2 eV (0.61 on average) were 25% off, and 100% had the right sign. So rev-vdW-DF2 missed our pass mark (0.2 eV and 25%, with differences under 50% off and 85% right in sign). Trends between faces are barely tested. No measured case had a halogen, a precursor or a large ligand, or was on Mo or a compound.", "A random 75 early fragments were searched again, about three times as hard and from another seed. In rev-vdW-DF2 that found a state over 0.1 eV lower (3% of a mean formation energy) in 6 of them, by at most 0.8 eV. The larger ones among them had had about 50 to 65 starts on PET-MAD, where later ones have 112."], "formation_energy_eV": {"reaction": "CH4(g) + NH3(g) → CNH* + 3 H2(g)", "rev-vdW-DF2": 1.71, "r²SCAN+rVV10": 1.8, "optB88-vdW": 1.69, "RPBE": 2.43, "range": "0.74 eV, 39% of their mean size (0.11 eV without RPBE)", "signs": "agree"}, "in_rev-vdW-DF2": {"bonded": "C to 1 Ni and 2 Si; N to 1 Si", "bonds_to_the_slab_Å": {"C1–Si(s)": [1.86, 1.9], "C1–Ni(s)": [2.1], "N2–Si(s)": [1.76]}, "own_bonds_Å": {"C1–N2": 1.44, "N2–H3": 1.02}, "bader_charge_e": -2.14, "bader_charges_e": {"C1": -1.12, "N2": -1.41, "H3": 0.39}, "work_function_eV": {"clean": 4.92, "with_it": 4.64}, "d_band_centre_of_the_bonded_atoms_when_clean_eV": -2.19, "largest_move_of_a_slab_atom_Å": 0.32, "poses_and_their_eV_above_it_on_the_structures_mesh": [["C to 1 Ni and 2 Si; N to 1 Si", 0.0], ["C to 1 Ni and 3 Si; N to 1 Si", 0.22], ["C to 1 Ni and 3 Si; N to 1 Si", 0.49]], "structure_Å": "C1 0.00 0.00 0.41; N2 0.32 -1.15 1.21; H3 0.34 -1.08 2.22; Ni(s) 0.48 -0.58 -1.55; Si(s) -1.64 0.28 -0.43; Si(s) 1.46 1.06 -0.19; Si(s) 1.24 -2.11 0.05"}, "run_times": ["a search for a fragment's poses with the learned potential PET-MAD (93 atoms): 194 s on 16 vCPUs (Intel Xeon).", "relaxations with a learned potential, and not DFT (93 atoms): 15 s on one shared H100.", "rev-vdW-DF2 relaxation of a slab, 4 runs (90 to 93 atoms): 40 to 99 s each on 16 vCPUs (AMD EPYC).", "rev-vdW-DF2 single point on a slab, with a search for lower electronic states, 3 runs (90 to 93 atoms): 17 to 405 s each on 16 vCPUs (AMD EPYC).", "r²SCAN+rVV10 single point on a slab, with a search for lower electronic states, 2 runs (90 to 93 atoms): 106 to 241 s each on 16 vCPUs (AMD EPYC).", "optB88-vdW single point on a slab, with a search for lower electronic states, 2 runs (90 to 93 atoms): 37 to 77 s each on 16 vCPUs (AMD EPYC).", "RPBE single point on a slab, with a search for lower electronic states, 2 runs (90 to 93 atoms): 27 to 52 s each on 16 vCPUs (AMD EPYC).", "rev-vdW-DF2 force constants of an adsorbate by finite differences in the DFT code (93 atoms): 473 s on 16 vCPUs (AMD EPYC)."]}